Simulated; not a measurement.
{"formula": "Cs2ThW3O12", "space_group": "R-3m", "property": "Bader charges", "method": {"name": "r²SCAN, with Bader's analysis of the density", "program": "our DFT code", "known_error": "In our tests on over 100 crystals, our DFT code's and VASP's mean charges of an element differed by 0.01 e in the median, and by about 0.3 e at most, in perchlorates, where our DFT code's match a calculation with all the electrons."}, "notes": ["Sites are numbered by element in the order of the structure's list, and are given only where an element's atoms differ by 0.05 e or more.", "A Bader charge is not an oxidation state: in a salt it's usually smaller, and in an alloy it also counts how the atoms share the space.", "Our own script averages the atoms' charges, and gives any maximum of the density on a bond between two like atoms of a non-metal or metalloid to those atoms.", "The values leave out spin–orbit coupling.", "The remaining notes are on the crystal's structure and ground state.", "The gap in r²SCAN is typically 20 to 30% too narrow, by our tests.", "With spin–orbit coupling a gap in r²SCAN is usually too narrow, so it needn't be nearer the real one than the gap without."], "structure": {"cell": {"a": 7.394, "c": 19.232}, "sites": [["Cs", "6c", 0, 0, 0.3824], ["Th", "3a", 0, 0, 0], ["W", "9d", 0.5, 0, 0.5], ["O", "18h", 0.1218, 0.8782, 0.1763], ["O", "18h", 0.1463, 0.8537, 0.9304]], "relaxed_in": "r²SCAN", "starting_structure": "a calculated one from the Alexandria database"}, "values": {"mean_charges_e": {"Cs": 0.92, "Th": 2.82, "W": 3.2, "O": -1.19}, "charges_of_unlike_sites_e": {"O1": -1.16, "O2": -1.21}, "mean_basin_volumes_Å3": {"Cs": 38.3, "Th": 18.2, "W": 8.6, "O": 15.3}}, "ground_state": {"method": "r²SCAN", "program": "our DFT code", "energy_above_hull_meV_per_atom": 60, "magnetic_order": "none"}, "run_times": {"this_property": ["Our DFT code, r²SCAN single point with Bader charges (18 atoms, 5×5×5 k-mesh): 23 s on 4 vCPUs (Intel Xeon)."]}}